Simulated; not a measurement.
{"formula": "Cs2S2O3·H2O", "space_group": "C2/m", "property": "relaxed structure and formation energy", "method": {"name": "r²SCAN", "program": "dft", "known_error": "On oxides and halides in our tests, it missed measured formation enthalpies by 0.07 eV per atom and volumes by 1% on average. Its competing phases and elements may have used one too. Put on one zero, their energies agreed within 0.13 meV per atom in nine of ten, but about one magnetic run in fifty ended in another state."}, "notes": ["A learned potential took the relaxation's first steps, and DFT finished it. No distortion of lower symmetry was looked for, except any that an order of spins or orbitals brings, so the crystal may be unstable against one.", "The hull is built from a list of measured and predicted phases of these elements, in the same method. Most of those were relaxed by a learned potential and then loosely by DFT, which in a few left the potential's cell as it was.", "The formation energy leaves out zero-point energy, which matters with so much hydrogen.", "A label such as Cs1 counts that element's sites, in the structure's order.", "The formation energy is relative to bcc Cs, H₂ molecules, orthorhombic S₈ and O₂ molecules.", "Our list of phases has no other structure of this formula, so none was compared.", "The gap in r²SCAN is typically 20 to 30% too narrow, by our tests."], "values": {"formation_energy_eV_per_atom": -1.49, "energy_above_hull_meV_per_atom": 28, "cohesive_energy_eV_per_atom": 3.82, "band_gap_eV": 4.66, "gap_is_direct": false, "least_direct_gap_eV": 4.72, "density_g_per_cm3": 3.57, "volume_Å3_per_atom": 18.41, "magnetic_order": "none", "dimensions_of_bonding": 3, "is_polar": false, "nearest_neighbours_Å": {"H–O": 0.98, "S–O": 1.48, "S–S": 2.05, "Cs–O": 3.06}, "neighbours": {"Cs1": "10 O at 3.06 to 3.65 Å", "Cs2": "7 O at 3.13 to 3.77 Å and 4 S (1 at 3.56, 2 at 3.59 and 1 at 3.86 Å) [3 more S at 3.99 to 4.04 Å]", "H": "1 O at 0.98 Å, facing 1 S at 2.40 Å (O–H···S 168°)", "S1": "1 S at 2.05 Å and 4 Cs (1 at 3.56, 2 at 3.59 and 1 at 3.86 Å)", "S2": "3 O at 1.48 Å and 1 S at 2.05 Å", "O1": "2 H at 0.98 Å (106° apart) and 5 Cs at 3.38 to 3.77 Å", "O2": "1 S at 1.48 Å and 4 Cs (2 at 3.06, 1 at 3.17 and 1 at 3.65 Å)", "O3": "1 S at 1.48 Å and 4 Cs at 3.13 to 3.29 Å"}, "shortest_distances_of_other_pairs_Å": {"Cs–Cs": 3.97}, "lowest_mixture_of_other_formulas": [{"formula": "Cs2SO4", "space_group": "Pnma", "share_of_atoms": 0.525, "formation_energy_eV_per_atom": -2.043, "structure_is_from": "the Materials Project"}, {"formula": "H2O", "space_group": "Cmc2_1", "share_of_atoms": 0.3, "formation_energy_eV_per_atom": -1.045, "structure_is_from": "the Materials Project"}, {"formula": "Cs2S5", "space_group": "P2_12_12_1", "share_of_atoms": 0.175, "formation_energy_eV_per_atom": -0.757, "structure_is_from": "the Materials Project"}], "energy_above_that_mixture_meV_per_atom": 28}, "structure": {"cell": {"a": 11.281, "b": 5.82, "c": 11.259, "beta": 95.15}, "sites": [["Cs", "4i", 0.1521, 0, 0.4215], ["Cs", "4i", 0.2289, 0, 0.8509], ["H", "8j", 0.0493, 0.1341, 0.1154], ["S", "4i", 0.4544, 0, 0.1296], ["S", "4i", 0.4665, 0, 0.3119], ["O", "4i", 0.1017, 0, 0.1206], ["O", "4i", 0.4055, 0, 0.6467], ["O", "8j", 0.0926, 0.2906, 0.6488]], "relaxed_in": "r²SCAN", "before_relaxation": {"source": "a calculated one from the Materials Project", "space_group": "C2/m", "cell": {"a": 11.427, "b": 5.817, "c": 12.039, "beta": 94.19}, "sites": [["Cs", "4i", 0.1466, 0, 0.4189], ["Cs", "4i", 0.2266, 0, 0.844], ["H", "8j", 0.0588, 0.1353, 0.1281], ["S", "4i", 0.4591, 0, 0.1401], ["S", "4i", 0.4668, 0, 0.3113], ["O", "4i", 0.1112, 0, 0.1271], ["O", "4i", 0.4064, 0, 0.6486], ["O", "8j", 0.0928, 0.289, 0.6521]]}}, "notes_on_the_results": {"notes": ["No moments survive from a start with parallel spins.", "The band gap is indirect, from the zone-boundary point k = (0.5, 0.5, 0) to Γ. The least direct gap lies at Γ. Here k is in the reciprocal axes of the conventional cell."]}, "run_times": {"relaxation_and_ground_state": ["r²SCAN single point (20 atoms, 24 k-points, spin-polarised): 16 s on 4 vCPUs (AMD EPYC).", "r²SCAN single point (20 atoms, 120 k-points): 14 s on 16 vCPUs (AMD EPYC).", "r²SCAN relaxation (20 atoms, 24 k-points, 6 steps): 12 s on 16 vCPUs (AMD EPYC).", "r²SCAN single point with band energies, 2 runs (20 atoms, 24 k-points): 8 s (bands at 33 k-points) and 10 s (bands at 79 k-points) on 16 vCPUs (AMD EPYC).", "Together these used 13 vCPU-minutes."]}}